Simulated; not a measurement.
{"formula": "Y2Mg2Ni15", "space_group": "R-3m", "property": "electric field gradients and quadrupole couplings", "method": {"name": "r²SCAN", "program": "our DFT code", "known_error": "In our tests on 74 crystals, none a known magnet or with a U, 83 quadrupole couplings lay typically 10% from the measured ones, but small ones can be far off, and in four salts with nearly degenerate d orbitals Fe's Mössbauer splittings were mostly 1.6 to 3 times too large."}, "notes": ["The gradients are for atoms at rest. Vzz is the tensor's principal value of largest size. A coupling is the size of eQVzz/h, for the isotope's tabulated quadrupole moment Q (Stone, IAEA, INDC(NDS)-0833, 2021). A site's number counts its element's sites in the structure's order.", "The gradients are those of the magnetic state, whose order, uneven filling of the orbitals or slight distortion can give a site a gradient or an asymmetry that the structure's symmetry forbids. Where it makes a site's atoms differ, the largest is given. An NQR line leaves out the hyperfine field of that order, which would split it."], "caution": "Some of these results are doubtful; see the notes after them.", "values": {"sites": {"Y": {"Vzz_1e21_V_per_m2": 6.14, "asymmetry": 0.0}, "Mg": {"Vzz_1e21_V_per_m2": 2.08, "asymmetry": 0.0, "Vzz_axis": "along c (towards a neighbouring Mg)", "isotope": "25Mg", "quadrupole_coupling_size_MHz": 10.0, "highest_NQR_line_MHz": 3.0}, "Ni1": {"Vzz_1e21_V_per_m2": 1.22, "asymmetry": 0.65, "isotope": "61Ni", "quadrupole_coupling_size_MHz": 4.77, "highest_NQR_line_MHz": 2.55}, "Ni2": {"Vzz_1e21_V_per_m2": 1.39, "asymmetry": 0.67, "isotope": "61Ni", "quadrupole_coupling_size_MHz": 5.44, "highest_NQR_line_MHz": 2.92}, "Ni3": {"Vzz_1e21_V_per_m2": -2.2, "asymmetry": 0.71, "isotope": "61Ni", "quadrupole_coupling_size_MHz": 8.63, "highest_NQR_line_MHz": 4.67}}}, "structure": {"cell": {"a": 8.308, "c": 12.173}, "sites": [["Y", "6c", 0, 0, 0.3512], ["Mg", "6c", 0, 0, 0.103], ["Ni", "9d", 0.5, 0, 0.5], ["Ni", "18f", 0.3026, 0, 0], ["Ni", "18h", 0.1655, 0.8345, 0.4899]], "relaxed_in": "r²SCAN", "starting_structure": "a calculated one from the Alexandria database"}, "ground_state": {"method": "r²SCAN", "program": "our DFT code", "energy_above_hull_meV_per_atom": 50, "magnetic_order": "ferromagnetic"}, "notes_on_the_results": {"notes": ["The gradient at Ni1, Ni2 and Ni3 is less sure than the known error says. In our repeats of gradients over 0.3 × 10²¹ V/m² that passed our other checks, our DFT code's and VASP's sizes differed by over a quarter at 17 of 48 sites of Ni and 12 of 44 of Ir, against 4% of all others.", "At Y, Ni1, Ni2 and Ni3, a coarser mesh of k-points may change the gradient by up to a quarter, or by 0.04 × 10²¹ V/m² where it is small.", "The remaining notes are on the crystal's structure and ground state.", "DFT often gives a metal weak moments that the real one lacks, so this one's may not be real."]}, "run_times": {"this_property": ["Our DFT code, r²SCAN single point with electric field gradients, 2 runs (19 atoms, spin-polarised): 47 s (400 k-points) and 2.1 min (864 k-points) on 16 vCPUs."]}}